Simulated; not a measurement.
{"formula": "Y2V4Al3N3", "space_group": "C2/c", "property": "magnetic ground state among collinear orders", "method": {"name": "r²SCAN", "program": "dft", "known_error": "On metals of V to Ni other than oxides and halides in our tests, it told rightly whether a magnet has a net moment or is an antiferromagnet in 82 of 96, made strong magnets' net moments 14% too large on average, and gave moments to 13 of 22 that have no magnetic order. Its competing phases and elements may have used any of our builds. Put on one zero, their energies agreed within 0.13 meV per atom in nine of ten, but about one magnetic run in fifty ended in another state."}, "notes": ["The moments are spins alone, and a site's is that within a sphere whose radius is about 0.4 of its atom's shortest bond.", "A label such as V1 counts that element's sites, in the structure's order.", "Plain r²SCAN's moments in the antiferromagnetic metals that we tested were about right where the measured ones are large, but 1 to 2 μB too high where those are about 2 μB or less. Plain r²SCAN also gives moments, small or large, to many metals that have no magnetic order."], "caution": "Some of these results are doubtful; see the notes after them.", "values": {"magnetic_order": "antiferromagnetic", "kind_of_order_is_decided_in_this_method": true, "net_moment_μB_per_formula_unit": 0.0, "site_moments_μB": {"Y": [0.05, -0.05], "V1": [0.87, -0.87], "V2": [0.87, -0.87], "Al1": [0.04, -0.04], "Al2": [0.03, -0.03]}, "list_of_orders": [{"order": "the ground state's order (spins opposed in all of the V1–V2 pairs at 2.58 Å, all of the V1–V1 pairs at 2.60 Å, all at 3.98 Å, all of the V2–V2 pairs at 3.99 Å, all of the V1–V2 pairs at 4.02 Å and none at 4.78 Å)", "energy_meV_per_magnetic_atom": -40}, {"order": "spins opposed in all of the V1–V2 pairs at 2.58 Å, all of the V1–V1 pairs at 2.60 Å, all at 3.98 Å, all of the V2–V2 pairs at 3.99 Å, all of the V1–V2 pairs at 4.02 Å and all at 4.78 Å", "energy_meV_per_magnetic_atom": -26}, {"order": "spins opposed in all of the V1–V2 pairs at 2.58 Å, none of the V1–V1 pairs at 2.60 Å, all at 3.98 Å, all of the V2–V2 pairs at 3.99 Å, none of the V1–V2 pairs at 4.02 Å and all at 4.78 Å (0.7 μB on V)", "energy_meV_per_magnetic_atom": -21}, {"order": "parallel spins (0.4 μB on V)", "energy_meV_per_magnetic_atom": 0}]}, "structure": {"cell": {"a": 9.313, "b": 5.39, "c": 13.644, "beta": 103.09}, "sites": [["Y", "8f", 0.0416, 0.0798, 0.8845], ["V", "8f", 0.1075, 0.4111, 0.0714], ["V", "8f", 0.2291, 0.4207, 0.4286], ["Al", "4e", 0, 0.4265, 0.25], ["Al", "8f", 0.2464, 0.1638, 0.2503], ["N", "4c", 0.25, 0.25, 0], ["N", "8f", 0.0856, 0.2569, 0.4998]], "relaxed_in": "r²SCAN", "starting_structure": "a calculated one from the Open Quantum Materials Database"}, "ground_state": {"method": "r²SCAN", "program": "dft", "energy_above_hull_meV_per_atom": 46}, "notes_on_the_results": {"notes": ["By their coarse meshes of k-points, the list's energies can be several meV off.", "Spins are opposed in all of the V1–V2 pairs at 2.63 Å and in all of the V1–V1 pairs at 2.64 Å. The spins form (001) layers 1.9 to 4.7 Å apart, two up and two down. The pairs that N bridges at over 140° are V–N–V at 4.03 Å (176 to 180°), all opposed.", "This is the lowest state found from 53 collinear starts. The list's distances and energies, per V, are from rougher runs with fewer k-points, on the structure relaxed from parallel spins. With the two compared states relaxed and with the full k-points, this state lies 47 meV per V below parallel spins. The list leaves out further states, from −21 up."]}}